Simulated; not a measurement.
{"formula": "Ag3ZnCr8Se16", "space_group": "R3m", "property": "band gap", "method": {"name": "HSE06, without phonons or spin–orbit coupling", "program": "dft", "known_error": "In our tests HSE06 left no gap in two magnets that are measured to have one of about 1 eV or more."}, "notes": ["The calculation keeps the crystal's symmetry, so it could miss a gap that needs orbitals or charges to order, or atoms to pair.", "The remaining notes are on the crystal's structure and ground state.", "Without a U, r²SCAN can turn an insulating sulfide or selenide with moments into a metal, as r²SCAN did GaV₄S₈ in our tests, though most such metals had no gap in HSE06 either.", "r²SCAN can give a metal moments that are too large, or that the real one lacks, and can choose the wrong order."], "values": {"band_gap_eV": 0.0}, "structure": {"cell": {"a": 7.52, "c": 36.901}, "sites": [["Ag", "3a", 0, 0, 0], ["Ag", "3a", 0, 0, 0.1252], ["Ag", "3a", 0, 0, 0.4991], ["Zn", "3a", 0, 0, 0.6244], ["Cr", "3a", 0, 0, 0.3125], ["Cr", "3a", 0, 0, 0.8125], ["Cr", "9b", 0.1655, 0.8345, 0.896], ["Cr", "9b", 0.1667, 0.8333, 0.3948], ["Se", "3a", 0, 0, 0.1947], ["Se", "3a", 0, 0, 0.4299], ["Se", "3a", 0, 0, 0.6911], ["Se", "3a", 0, 0, 0.931], ["Se", "9b", 0.1485, 0.8515, 0.7678], ["Se", "9b", 0.1543, 0.8457, 0.2692], ["Se", "9b", 0.1843, 0.8157, 0.0225], ["Se", "9b", 0.1844, 0.8156, 0.523]], "relaxed_in": "r²SCAN", "starting_structure": "a guess, made by putting other elements into another crystal's structure, and relaxing or resizing it with learned potentials"}, "ground_state": {"method": "r²SCAN", "program": "dft", "energy_above_hull_meV_per_atom": 2, "band_gap_eV": 0.0, "magnetic_order": "ferromagnetic"}, "notes_on_the_results": {"notes": ["It isn't counted as a half-metal in HSE06: the minority spin has a gap of 1.74 eV, but the Fermi level lies at or beyond its lower edge.", "The remaining notes are on the crystal's structure and ground state.", "The ground state's Fermi level lies about 0.5 eV below a gap of about 0.7 eV, with 3 holes between them for every 28 atoms."]}, "run_times": {"this_property": ["HSE06 single point with band energies, 2 runs (28 atoms, 16 k-points, bands at 5 k-points, spin-polarised): 2.7 min each on 32 vCPUs (AMD EPYC).", "PBEsol+U single point, 6 runs (28 atoms, 4 k-points, spin-polarised): 15 to 27 s each on 4 vCPUs (AMD EPYC), summing to 2.2 min.", "PBEsol+U search for the lowest filling of the orbitals (28 atoms, 4 k-points, spin-polarised, light settings): 48 s on 4 vCPUs (AMD EPYC).", "Together these used 3.1 vCPU-hours."]}}